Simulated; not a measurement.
{"defect": "interstitial O", "place": "1.2 Å from the electrode's outer plane at interface 1", "stack": "amorphous SiO₂ between Mo(110) electrodes with 1.8 more O per nm²", "series": ["Interstitial O, in a stack of amorphous SiO₂ between Mo(110) electrodes with 1.8 more O per nm², by its depth", "Interstitial O at the interface, for amorphous SiO₂ between electrodes, by the electrode", "Interstitials at interface 1, in a stack of amorphous SiO₂ between Mo(110) electrodes with 1.8 more O per nm², by the element"], "model": "The clean cell has 210 atoms and an area of 112 Å², with sides of 10.3 and 10.9 Å. It repeats the electrode and the oxide with no vacuum, so it's a shorted capacitor with two interfaces, whose outer planes of metal are 19.5 Å apart. The electrode is 5 atomic planes of bcc Mo(110). It has r²SCAN's lattice. The oxide has 2 O atoms beyond its formula for each interface. The learned potential PET-MAD melted the oxide and cooled it over 19 ps to its bulk's density, with springs that kept the electrode whole, the silica fully bonded and the layers from mixing. r²SCAN took the lowest of 2 such stacks, tried 14 local disturbances on it (none of the last round lowered it by over 0.06 eV), and relaxed its atoms and period. It is one model, and a real interface has many structures. A barrier comes from a straight line through the oxide's inner potentials, extended towards the metal, though in a glass they can bend. ", "method": "Plane-wave PAW DFT, with waves that fade out about a cutoff of 510 eV and end at 561, a shifted 2×2×1 k-mesh and 0.2 eV of Gaussian smearing, extrapolated to none. The meta-GGA r²SCAN relaxed all the atoms. The screened hybrid HSE06, the meta-GGA LAK and the GGA PBEsol are single points on its structures. Each functional's last run had a search for lower electronic states, and a free spin unless a note says otherwise. A hybrid gives the oxide the widest gap of these, and is the least suited to the metal. The learned potential PET-MAD tried it in 14 voids of this region, and relaxed 27 more starts around the best. r²SCAN relaxed 4 of the resulting forms. Before r²SCAN's lowest form was chosen, another learned potential relaxed 64 distortions of the best so far, and r²SCAN relaxed 3 of the new forms that it gave. The lattice is the clean stack's. Every formation energy includes r²SCAN's step to a 4×4×1 mesh, which is +0.02 eV. The oxide's band edges are its bulk's in the same functional, lined up by the potential at its inner atoms. A glass's lie in the tails of its bands. The cell is neutral, so any charge on the defect comes from the electrodes, whose Fermi level sets it. Every value is for this cell's 8.9 × 10¹³ defects per cm², with no correction to a lone defect. Inside the oxide that density favours smaller charges, lowers a positive defect's levels and raises a negative one's. No value has vibrations or temperature.", "known_errors": "Against 10 measured barriers for electrons, in stacks with stoichiometric interfaces, HSE06 was 1.34 eV off on average (42% of their size), mostly too low. That failed our check, as it did no better between like cases than predicting no change. Against 8 measured barriers for electrons, in stacks with oxidised interfaces, HSE06 was 0.80 eV off on average (25% of their size), mostly too low. That failed our check, as it did no better between like cases than predicting no change. A defect's shift of the barrier had the measured sign in 9 of 9 cases in HSE06, as a median over sites, though 7 of those medians were under 0.1 eV. No formation energy or size of a shift was checked. Where this model's barriers differ from a real gate's, a defect inside the oxide can take another charge there, and its energy differs by about its charge times that. In r²SCAN, doubling the cell's area (at one k-point) lowered the formation energies of charged defects inside the oxide by 0.07 to 0.21 eV in HfO₂ (four cases, averaging 3.5% of their mean size) and by 0.4 to 0.5 eV in SiO₂ (three, 23%). It moved two in amorphous Al₂O₃ by −0.1 and +0.7 eV, the second of which had rebuilt the small cell's glass, and two at an interface by up to 0.06 eV. A harder search, from other random starts, agreed within 0.02 eV in 22 of 23 sampled cases, and lowered one O vacancy in a glass by 1.4 eV (23%). Both used only PET-MAD. Further starts from another learned potential lowered 5 of 50 cases by over 0.1 eV, by a median of 0.4 eV (19%) and up to 4.8, and the method says whether this case had those. No search annealed, so a lower form can still be missed, above all in a glass.", "notes": ["The barrier's shift is this form's, and not the defect's in general. In r²SCAN another form is 0.04 eV higher, and at this cell's density shifts it by −0.05 eV instead of +0.06."], "conventions": "A formation energy exchanges atoms with O₂ molecules. Edges and peaks count from the Fermi level, and the near atoms' places from the defect, with z rising through the oxide from interface 1 to 2. The barrier runs from the Fermi level to the oxide's conduction edge. The bands' shift fades towards a far electrode because the two are shorted. The barrier's shift follows that of the bands back to the nearer interface, and a positive one raises the electrode's effective work function. A peak is one in the density of Kohn–Sham states on the oxide's atoms near the defect, between −5 and +2.8 eV, and isn't a charge transition level. An orbital of both spins that lay wholly on those atoms would count as two states.", "formation_energy_eV": {"HSE06": -3.96, "LAK": -4.07, "r²SCAN": -4.13, "PBEsol": -4.09}, "electron_barrier_of_the_clean_interface_eV": {"HSE06": 3.04, "LAK": 2.46, "r²SCAN": 2.7, "PBEsol": 2.35}, "shift_of_that_barrier_eV": {"HSE06": 0.06, "LAK": 0.07, "r²SCAN": 0.06, "PBEsol": 0.04}, "agreement_of_the_functionals": {"formation_energy": "the same sign in all, with a spread of 0.17 eV, or 4% of its mean size", "shift_of_the_barrier": "the same sign in all, with a spread of 0.03 eV"}, "relaxed_structure": {"r²SCAN": {"bonds_angstrom": {"O211": {"Mo76": 2.01, "Mo65": 2.05, "Mo80": 2.07}}, "largest_move_of_a_host_atom_angstrom": {"within 5 Å": 0.14, "beyond": 0.11}, "near_atoms_angstrom": {"O211": [0.0, 0.0, 0.0], "Mo76": [-1.06, 1.21, -1.22], "Mo65": [-0.74, -1.48, -1.2], "Mo80": [1.63, 0.57, -1.14], "O182": [1.56, -2.32, 0.84], "Mo71": [1.81, -2.29, -1.08], "O193": [-0.13, 3.24, 0.51], "O165": [3.24, 0.76, 0.39], "Mo49": [0.42, -0.55, -3.35], "O201": [-1.56, -0.87, 2.98], "Mo79": [1.29, 3.17, -1.16], "Mo66": [-3.42, -0.85, -1.29], "Si85": [2.04, -2.21, 2.37], "Si114": [3.23, 0.67, 2.02], "O173": [2.85, -0.81, 2.53], "O152": [2.3, 1.85, 2.6], "Mo59": [0.16, 2.19, -3.33]}}}, "other_minima_without_the_electronic_search": {"r²SCAN": [{"eV_higher": 0.04, "bonded_to": "three Mo"}, {"eV_higher": 0.15, "bonded_to": "three Mo"}, {"eV_higher": 0.22, "bonded_to": "three Mo"}, {"eV_higher": 0.28, "bonded_to": "three Mo"}, {"eV_higher": 0.44, "bonded_to": "three Mo"}]}, "electrons": {"HSE06": {"oxide_edges_nearest_the_defect_in_the_clean_stack_eV": {"valence": -4.43, "conduction": 3.04}, "those_edges_as_the_layer_of_defects_shifts_them_eV": {"valence": -4.39, "conduction": 3.08}, "peaks_that_it_adds_in_that_gap": "none found", "bader_electrons_gained_by_the_electrode": -1.06, "bader_charges": {"O211": -1.13, "Mo76": 0.4, "Mo65": 0.44, "Mo80": 0.57}, "their_changes_from_the_clean_stack": {"Mo76": 0.39, "Mo65": 0.36, "Mo80": 0.36}, "spin_on_the_near_atoms_muB": 0.0, "shift_of_the_oxide's_bands_eV_by_distance_from_that_interface": {"4 Å": 0.05, "7 Å": 0.04, "10 Å": 0.03, "13 Å": 0.02, "16 Å": 0.0}}, "LAK": {"oxide_edges_nearest_the_defect_in_the_clean_stack_eV": {"valence": -3.76, "conduction": 2.46}, "those_edges_as_the_layer_of_defects_shifts_them_eV": {"valence": -3.71, "conduction": 2.51}, "peaks_that_it_adds_in_that_gap": "none found", "bader_electrons_gained_by_the_electrode": -1.07, "bader_charges": {"O211": -1.14, "Mo76": 0.39, "Mo65": 0.41, "Mo80": 0.56}, "their_changes_from_the_clean_stack": {"Mo76": 0.38, "Mo65": 0.36, "Mo80": 0.36}, "spin_on_the_near_atoms_muB": 0.0, "shift_of_the_oxide's_bands_eV_by_distance_from_that_interface": {"4 Å": 0.05, "7 Å": 0.04, "10 Å": 0.03, "13 Å": 0.02, "16 Å": 0.01}}, "r²SCAN": {"oxide_edges_nearest_the_defect_in_the_clean_stack_eV": {"valence": -3.66, "conduction": 2.7}, "those_edges_as_the_layer_of_defects_shifts_them_eV": {"valence": -3.62, "conduction": 2.74}, "peaks_that_it_adds_in_that_gap": "none found", "bader_electrons_gained_by_the_electrode": -1.04, "bader_charges": {"O211": -1.1, "Mo76": 0.4, "Mo65": 0.42, "Mo80": 0.56}, "their_changes_from_the_clean_stack": {"Mo76": 0.39, "Mo65": 0.35, "Mo80": 0.36}, "spin_on_the_near_atoms_muB": 0.0, "shift_of_the_oxide's_bands_eV_by_distance_from_that_interface": {"4 Å": 0.04, "7 Å": 0.04, "10 Å": 0.03, "13 Å": 0.01, "16 Å": 0.0}}, "PBEsol": {"oxide_edges_nearest_the_defect_in_the_clean_stack_eV": {"valence": -3.28, "conduction": 2.35}, "those_edges_as_the_layer_of_defects_shifts_them_eV": {"valence": -3.25, "conduction": 2.38}, "peaks_that_it_adds_in_that_gap": "none found", "bader_electrons_gained_by_the_electrode": -0.99, "bader_charges": {"O211": -1.04, "Mo76": 0.39, "Mo65": 0.42, "Mo80": 0.55}, "their_changes_from_the_clean_stack": {"Mo76": 0.38, "Mo65": 0.34, "Mo80": 0.34}, "spin_on_the_near_atoms_muB": 0.0, "shift_of_the_oxide's_bands_eV_by_distance_from_that_interface": {"4 Å": 0.03, "7 Å": 0.03, "10 Å": 0.02, "13 Å": 0.01, "16 Å": 0.0}}}, "run_times": ["survey of an interstitial's places with the learned potential PET-MAD (211 atoms): 143 s on 16 vCPUs (AMD EPYC).", "search of the defect's forms with the learned potential PET-MAD (211 atoms): 293 s on 16 vCPUs (AMD EPYC).", "relaxation with r²SCAN, 8 runs (210 to 211 atoms): 91 to 464 s each on 16 vCPUs (AMD EPYC, Intel Xeon).", "single point with r²SCAN, 4 runs (210 to 211 atoms): 260 to 771 s each on 16 vCPUs (AMD EPYC).", "relaxations with a learned potential, and not DFT (211 atoms): 12 s on one shared H100.", "single point with HSE06, 2 runs (210 to 211 atoms): 176 to 191 s each on one H200.", "single point with LAK, 2 runs (210 to 211 atoms): 1,260 to 1,792 s each on 16 vCPUs (AMD EPYC, Intel Xeon).", "single point with PBEsol, 2 runs (210 to 211 atoms): 340 to 429 s each on 16 vCPUs (AMD EPYC)."]}